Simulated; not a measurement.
{"formula": "CrMn5Co6", "space_group": "Immm", "property": "electric field gradients and quadrupole couplings", "method": {"name": "r²SCAN", "program": "dft", "known_error": "In our tests on 74 crystals, none a known magnet or with a U, 83 quadrupole couplings lay typically 10% from the measured ones, but small ones can be far off, and in four salts with nearly degenerate d orbitals Fe's Mössbauer splittings were mostly 1.6 to 3 times too large."}, "notes": ["The gradients are for atoms at rest. Vzz is the tensor's principal value of largest size. A coupling is the size of eQVzz/h, for the isotope's tabulated quadrupole moment Q (Stone, IAEA, INDC(NDS)-0833, 2021). A site's number counts its element's sites in the structure's order.", "The gradients are those of the magnetic state, whose order, uneven filling of the orbitals or slight distortion can give a site a gradient or an asymmetry that the structure's symmetry forbids. Where it makes a site's atoms differ, the largest is given. An NQR line leaves out the hyperfine field of that order, which would split it.", "The remaining notes are on the crystal's structure and ground state.", "r²SCAN puts the magnetic metals Cr, Fe and Co too low in energy beside many of their compounds, so one that has been made can seem unstable, most of all where that element is among its competing phases.", "r²SCAN can give a metal moments that are too large, or that the real one lacks, and can choose the wrong order.", "r²SCAN's large moments on Mn made several metals' volumes over 5% too large in our tests."], "caution": "Some of these results are doubtful; see the notes after them.", "values": {"sites": {"Cr": {"Vzz_1e21_V_per_m2": -0.22, "asymmetry": 0.55, "isotope": "53Cr", "quadrupole_coupling_size_MHz": 0.797, "highest_NQR_line_MHz": 0.418}, "Mn1": {"Vzz_1e21_V_per_m2": 1.75, "asymmetry": 0.28, "isotope": "55Mn", "quadrupole_coupling_size_MHz": 14.0, "highest_NQR_line_MHz": 4.13}, "Mn2": {"Vzz_1e21_V_per_m2": -0.08, "asymmetry": 0.55, "isotope": "55Mn", "quadrupole_coupling_size_MHz": 0.663, "highest_NQR_line_MHz": 0.189}, "Mn3": {"Vzz_1e21_V_per_m2": -0.89, "asymmetry": 0.62, "isotope": "55Mn", "quadrupole_coupling_size_MHz": 7.13, "highest_NQR_line_MHz": 2.01}, "Co1": {"Vzz_1e21_V_per_m2": -2.53, "asymmetry": 0.95, "Vzz_axis": "along c", "isotope": "59Co", "quadrupole_coupling_size_MHz": 25.7, "highest_NQR_line_MHz": 4.97}, "Co2": {"Vzz_1e21_V_per_m2": 2.64, "asymmetry": 0.09, "Vzz_axis": "along its bonds to Cr and Mn", "isotope": "59Co", "quadrupole_coupling_size_MHz": 26.8, "highest_NQR_line_MHz": 5.73}}}, "structure": {"cell": {"a": 4.056, "b": 5.743, "c": 12.13}, "sites": [["Cr", "2a", 0, 0, 0], ["Mn", "2d", 0.5, 0, 0.5], ["Mn", "4i", 0, 0, 0.3336], ["Mn", "4j", 0.5, 0, 0.1695], ["Co", "4h", 0, 0.2564, 0.5], ["Co", "8l", 0, 0.2458, 0.1638]], "relaxed_in": "r²SCAN", "starting_structure": "a calculated one from the Alexandria database"}, "ground_state": {"method": "r²SCAN", "program": "dft", "energy_above_hull_meV_per_atom": 78, "magnetic_order": "ferrimagnetic"}, "notes_on_the_results": {"notes": ["By Löwdin's projections, Co1's d orbitals hold 7.80 electrons, and dxy + dx²−y² − (dxz + dyz)/2 − dz² is −0.10, with z along the axis of Vzz; Co2's d orbitals hold 7.83 electrons, and dxy + dx²−y² − (dxz + dyz)/2 − dz² is +0.09, with z along the axis of Vzz. These counts move charge from anions to cations, so they compare only between sites with like neighbours, and to about 0.03 electron. A positive imbalance makes Vzz more positive, but uneven p orbitals, which aren't counted, often outweigh it.", "At Cr, Mn1, Mn2 and Mn3, a coarser mesh of k-points may change the gradient by up to a quarter, or by 0.04 × 10²¹ V/m² where it is small.", "Where the asymmetry is near 1, Vzz's sign and axis say little."]}, "run_times": {"this_property": ["r²SCAN single point with electric field gradients, 2 runs (12 atoms, spin-polarised): 30 s (576 k-points) and 2.4 min (1,536 k-points) on 16 vCPUs.", "r²SCAN single point (12 atoms, 576 k-points, spin-polarised): 78 s on 16 vCPUs (Intel Xeon).", "Together these used 68 vCPU-minutes."]}}